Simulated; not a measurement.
{"formula": "CuAgGa4", "space_group": "P4/mmm", "property": "electric field gradients and quadrupole couplings", "method": {"name": "r²SCAN", "program": "dft", "known_error": "In our tests on 74 crystals, 83 quadrupole couplings of various elements lay typically 10% from the measured ones, and within 25% four times in five, though small ones can be far off."}, "notes": ["The gradients are for atoms at rest. Vzz is the tensor's principal value of largest size. A coupling is the size of eQVzz/h, for the isotope's tabulated quadrupole moment Q (Stone, IAEA, INDC(NDS)-0833, 2021)."], "caution": "Some of these results are doubtful; see the notes after them.", "values": {"sites": {"Cu": {"Vzz_1e21_V_per_m2": 0.67, "asymmetry": 0.0, "Vzz_axis": "along c", "isotope": "63Cu", "quadrupole_coupling_size_MHz": 3.58, "highest_NQR_line_MHz": 1.79}, "Ag": {"Vzz_1e21_V_per_m2": -4.61, "asymmetry": 0.0}, "Ga": {"Vzz_1e21_V_per_m2": -2.85, "asymmetry": 0.9, "isotope": "69Ga", "quadrupole_coupling_size_MHz": 11.8, "highest_NQR_line_MHz": 6.63}}}, "structure": {"cell": {"a": 4.081, "c": 6.299}, "sites": [["Cu", "1a", 0, 0, 0], ["Ag", "1d", 0.5, 0.5, 0.5], ["Ga", "4i", 0, 0.5, 0.2246]], "relaxed_in": "r²SCAN", "starting_structure": "a calculated one from the Alexandria database"}, "ground_state": {"method": "r²SCAN", "program": "dft", "energy_above_hull_meV_per_atom": 35, "magnetic_order": "none"}, "notes_on_the_results": {"notes": ["At Cu, a coarser mesh of k-points changes the gradient by 19%.", "By Löwdin's projections, Cu's d orbitals hold 9.66 electrons, and dxy + dx²−y² − (dxz + dyz)/2 − dz² is −0.02, with z along the axis of Vzz. These counts move charge from anions to cations, so they compare only between sites with like neighbours, and to about 0.03 electron. A positive imbalance makes Vzz more positive, but uneven p orbitals, which aren't counted, often outweigh it.", "At Ag and Ga, a coarser mesh of k-points may change the gradient by up to a quarter, or by 0.04 × 10²¹ V/m² where it is small.", "Where the asymmetry is near 1, Vzz's sign and axis say little."]}, "run_times": {"this_property": ["r²SCAN single point with electric field gradients (6 atoms, 3,528 k-points): 11 s on 16 vCPUs (AMD EPYC).", "r²SCAN single point with electric field gradients (6 atoms, 1,694 k-points): 15 s on 4 vCPUs (AMD EPYC).", "r²SCAN single point (6 atoms, 810 k-points): 15 s on 4 vCPUs (AMD EPYC).", "Together these used 4.9 vCPU-minutes."]}}